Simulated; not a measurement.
{"formula": "C28H24CoN4O10", "space_group": "P-1", "property": "effective masses", "method": {"name": "r²SCAN+rVV10 without spin–orbit coupling or phonons, as the bare bands' conductivity masses, averaged over each edge's carriers at 300 K", "program": "The DFT code and BoltzTraP2 26.3.1", "known_error": "We have no test on magnets or on bands as narrow as its electrons' and holes', whose masses depend strongly on the functional, and whose real carriers often hop as small polarons."}, "notes": ["A carrier's mass is the harmonic mean over directions.", "The distance to the next band is the least at one k-point, among the states within 0.1 eV of the edge.", "The moments are held in their order, which a real crystal may have lost at 300 K. Another order, even of nearly the same energy, can halve or double a heavy mass.", "Values are capped at 50 mₑ. A heavier mass is only rough, and the interpolation's noise can make it far too light.", "The remaining notes are on the crystal's structure and ground state.", "Without a U, the gap in r²SCAN+rVV10 of a compound with moments on an open d shell can be several times too narrow.", "r²SCAN+rVV10 can choose the wrong magnetic order, or give one to a crystal that really has none."], "caution": "Some of these results are doubtful; see the notes after them.", "structure": {"cell": {"a": 7.235, "b": 9.048, "c": 9.824, "alpha": 81.29, "beta": 81.98, "gamma": 77.67}, "sites": [["N", "2i", 0.1085, 0.6976, 0.1715], ["N", "2i", 0.3759, 0.3829, 0.8552], ["H", "2i", -0.0005, 0.3637, 0.3109], ["H", "2i", 0.08, 0.5113, 0.085], ["H", "2i", 0.0826, 0.7407, 0.5048], ["H", "2i", 0.0961, 0.1237, 0.179], ["H", "2i", 0.1573, 0.8692, 0.2684], ["H", "2i", 0.1741, 0.0215, 0.4384], ["H", "2i", 0.2349, 0.1756, 0.0476], ["H", "2i", 0.3364, 0.1814, 0.799], ["H", "2i", 0.4198, 0.5898, 0.8965], ["H", "2i", 0.4185, 0.2556, 0.5495], ["H", "2i", 0.4346, 0.0696, 0.2548], ["H", "2i", 0.5118, 0.6785, 0.6518], ["Co", "1a", 0, 0, 0], ["C", "2i", 0.0258, 0.5399, 0.4318], ["C", "2i", 0.0308, 0.4758, 0.3096], ["C", "2i", 0.0745, 0.6841, 0.4166], ["C", "2i", 0.0712, 0.5555, 0.1823], ["C", "2i", 0.1165, 0.7593, 0.2875], ["C", "2i", 0.1944, 0.9435, 0.7127], ["C", "2i", 0.3174, 0.011, 0.4648], ["C", "2i", 0.3538, 0.9707, 0.6029], ["C", "2i", 0.3777, 0.2895, 0.7588], ["C", "2i", 0.424, 0.5215, 0.8143], ["C", "2i", 0.4234, 0.3346, 0.6205], ["C", "2i", 0.4736, 0.5677, 0.6767], ["C", "2i", 0.4627, 0.04, 0.3623], ["C", "2i", 0.4741, 0.476, 0.5736], ["O", "2i", 0.0743, 0.8734, 0.6854], ["O", "2i", 0.1384, 0.7736, 0.0489], ["O", "2i", 0.1845, 0.0877, 0.0989], ["O", "2i", 0.1908, -0.0016, 0.8243], ["O", "2i", 0.3252, 0.3422, 0.9851]], "relaxed_in": "r²SCAN+rVV10", "starting_structure": "a measured one from the Crystallography Open Database"}, "values": {"electron_mass_mₑ": 4.6, "electron_masses_by_direction_mₑ": {"along [01−1]": 1.6, "at 7° from [1−1−1]": 27, "at 19° from a": "over 50"}, "electron_mass_within_layers_mₑ": 3.1, "electron_density_of_states_mass_mₑ": 6.5, "effective_density_of_conduction_states_at_300_K_per_cm3": 4.2e+20, "distance_to_the_next_conduction_band_of_its_spin_eV": 0.0, "hole_mass_mₑ": "over 50", "hole_masses_by_direction_mₑ": {"along [10−1]": 27, "at 4° from b": "over 50", "at 20° from [101]": "over 50"}, "hole_mass_within_layers_mₑ": "over 50", "hole_density_of_states_mass_mₑ": 14, "effective_density_of_valence_states_at_300_K_per_cm3": 1.3e+21, "distance_to_the_next_valence_band_of_its_spin_eV": 0.04}, "ground_state": {"method": "r²SCAN+rVV10", "program": "dft", "energy_above_hull_meV_per_atom": 295, "magnetic_order": "antiferromagnetic"}, "notes_on_the_results": {"notes": ["Electrons: 1.64 mₑ along [01−1], 27.1 at 7° from [1−1−1] and 74 at 19° from a, with a harmonic mean of 4.56. Within the layers the mass runs from 1.64 mₑ along [01−1] to 29.3 at 24° from [1−1−1], with a harmonic mean of 3.11. Their density-of-states mass, with all bands and valleys, is 6.51 mₑ. At the edge's own wavevector, the next band of its spin lies 0.11 eV higher. Among the states within 0.1 eV of the edge, that vertical distance falls to zero.", "Holes: 26.7 mₑ along [10−1], 4200 at 4° from b and 16000 at 20° from [101], with a harmonic mean of 80. Within the layers the mass runs from 26.7 mₑ along [10−1] to 5400 at 21° from [1−10], with a harmonic mean of 53, or 34.8 with the heavier counted as 50. Their density-of-states mass, with all bands and valleys, is 13.7 mₑ. At the edge's own wavevector, the next band of its spin lies 0.05 eV lower. Among the states within 0.1 eV of the edge, that vertical distance falls to about 0.04 eV.", "The gap of these bands, 1.14 eV, is well under HSE06's, 2.78, but HSE06 can overstate the gaps of such compounds, so either may be the nearer.", "The magnetic cell is twice as large as the crystal's primitive cell. That folds the bands, so the next band can be the same one, brought from another wavevector."]}, "run_times": {"this_property": ["r²SCAN+rVV10 single point with band energies, 6 runs (134 atoms, 36 k-points, spin-polarised): from 2.6 min (bands at 1 k-point) to 17 min (bands at 320 k-points) on 16 vCPUs (AMD EPYC), summing to 57 min.", "BoltzTraP2, band interpolation and Boltzmann transport (134 atoms, 12 bands, 462 irreducible k-points): 4 s on 4 vCPUs (Intel Xeon).", "Together these used 15 vCPU-hours."]}}